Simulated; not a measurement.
{"formula": "Mg3MoO6", "space_group": "R-3", "property": "Raman spectrum", "method": {"name": "harmonic modes at Γ, from force constants, Born charges and Raman tensors by perturbation theory in r²SCAN, with Placzek's formula for a powder's areas at 532 nm and 300 K, off resonance", "program": "The DFT code, with our own scripts for the modes, their symmetries and their areas", "known_error": "In our tests on 40 insulators, half of 110 measured Raman lines were met within 1.4%, and nine in ten within 7%; the line of largest area was the one that is measured strongest in 8 of 10 crystals (whose spectra we took from memory), and no efficiency was set against a measured one."}, "notes": ["Strongest means of largest area. Widths aren't calculated, and a narrow line may stand taller.", "Only a few kinds of bond are examined in naming a mode's motion, so it may also stretch others.", "The remaining notes are on the crystal's structure and ground state.", "The gap in r²SCAN is typically 20 to 30% too narrow, by our tests."], "caution": "Some of these results are doubtful; see the notes after them.", "values": {"lines_allowed_by_symmetry": 18, "strongest_line_cm-1": 829, "strongest_line_percent_of_area": 39, "strongest_line_efficiency_1e-9_per_cm_per_sr": 620, "total_efficiency_1e-9_per_cm_per_sr": 1600, "lines": [{"frequency_cm-1": 197, "symmetry": "Eg", "area_percent_of_strongest": 9, "kinetic_energy_and_motion": "O 66%, Mg 34%; stretches Mg–O"}, {"frequency_cm-1": 237, "symmetry": "Eg", "area_percent_of_strongest": 7, "kinetic_energy_and_motion": "O 82%, Mg 18%"}, {"frequency_cm-1": 258, "symmetry": "Ag", "area_percent_of_strongest": "<1", "kinetic_energy_and_motion": "Mg 52%, O 48%"}, {"frequency_cm-1": 270, "symmetry": "Eg", "area_percent_of_strongest": 2, "kinetic_energy_and_motion": "Mg 73%, O 27%"}, {"frequency_cm-1": 275, "symmetry": "Ag", "area_percent_of_strongest": "<1", "kinetic_energy_and_motion": "Mg 72%, O 28%"}, {"frequency_cm-1": 278, "symmetry": "Ag", "area_percent_of_strongest": 4, "kinetic_energy_and_motion": "O 79%, Mg 21%"}, {"frequency_cm-1": 326, "symmetry": "Ag", "area_percent_of_strongest": 1, "kinetic_energy_and_motion": "Mg 73%, O 27%; stretches Mg–O"}, {"frequency_cm-1": 348, "symmetry": "Eg", "area_percent_of_strongest": 13, "kinetic_energy_and_motion": "Mg 89%"}, {"frequency_cm-1": 366, "symmetry": "Eg", "area_percent_of_strongest": 5, "kinetic_energy_and_motion": "Mg 72%, O 28%"}, {"frequency_cm-1": 368, "symmetry": "Ag", "area_percent_of_strongest": "<1", "kinetic_energy_and_motion": "Mg 64%, O 36%"}, {"frequency_cm-1": 453, "symmetry": "Eg", "area_percent_of_strongest": 5, "kinetic_energy_and_motion": "O 93%"}, {"frequency_cm-1": 461, "symmetry": "Ag", "area_percent_of_strongest": 18, "kinetic_energy_and_motion": "O 98%; stretches Mg–O"}, {"frequency_cm-1": 474, "symmetry": "Ag", "area_percent_of_strongest": 6, "kinetic_energy_and_motion": "O 87%; stretches Mg–O"}, {"frequency_cm-1": 505, "symmetry": "Eg", "area_percent_of_strongest": 19, "kinetic_energy_and_motion": "O 96%; stretches Mg–O"}, {"frequency_cm-1": 654, "symmetry": "Eg", "area_percent_of_strongest": 25, "kinetic_energy_and_motion": "O 99%; stretches Mo–O and Mg–O"}, {"frequency_cm-1": 713, "symmetry": "Eg", "area_percent_of_strongest": 2, "kinetic_energy_and_motion": "O 99%; stretches Mo–O"}, {"frequency_cm-1": 818, "symmetry": "Ag", "area_percent_of_strongest": 44, "kinetic_energy_and_motion": "O 98%; stretches Mo–O and Mg–O"}, {"frequency_cm-1": 829, "symmetry": "Ag", "area_percent_of_strongest": 100, "kinetic_energy_and_motion": "O 99%; stretches Mo–O and Mg–O"}], "optical_modes_by_where_symmetry_allows_them": {"Raman": "9Ag + 9Eg", "infrared": "10Au + 10Eu"}, "mean_electronic_permittivity": 4.29}, "structure": {"cell": {"a": 8.607, "c": 10.115}, "sites": [["Mg", "18f", 0.0429, 0.2701, 0.2063], ["Mo", "3a", 0, 0, 0], ["Mo", "3b", 0, 0, 0.5], ["O", "18f", 0.0214, 0.1865, 0.8861], ["O", "18f", 0.0241, 0.1975, 0.3971]], "relaxed_in": "r²SCAN", "starting_structure": "a calculated one from the Alexandria database"}, "ground_state": {"method": "r²SCAN", "program": "dft", "energy_above_hull_meV_per_atom": 61, "magnetic_order": "none"}, "notes_on_the_results": {"notes": ["In the vibration at 829 cm⁻¹, with the largest move of an atom taken as 0.1 Å, the first-order changes of length include +0.01 to +0.10 Å for Mo–O (1.91 Å long) and −0.10 to 0.00 Å for Mg–O (2.01 to 2.21 Å long, and changing most at 2.03).", "For the three strongest lines, the sites with at least 15% of the kinetic energy are: O1 (97%) in the Ag line at 829 cm⁻¹; O2 (96%) in the Ag line at 818 cm⁻¹; O2 (56%) and O1 (44%) in the Eg line at 654 cm⁻¹. An element's sites are numbered in the structure's order.", "With a least direct gap of only 2.92 eV in r²SCAN, the Raman strengths are rough, and in our test a gap of 1.2 eV gave ZnO the wrong strongest line. They grow fast as a gap narrows, so any error in the gap shows in them, and a laser of 2.33 eV that is near the real gap, or above it, gives other strengths, by resonance.", "A separate calculation of its harmonic spectrum, by frozen waves, found no imaginary mode at its own wavevectors.", "The remaining notes are on the crystal's structure and ground state.", "Another structure of this formula, one from Alexandria in space group R3, lies 17 meV per atom below the crystal."]}, "run_times": {"this_property": ["r²SCAN DFPT Γ-point phonons, permittivity and Born charges with their ground state (20 atoms, 81 k-points, further k-points of its own for the field's response): 44 s on 16 vCPUs (AMD EPYC).", "r²SCAN DFPT Raman tensors and χ⁽²⁾ with their ground state (20 atoms, 4×4×4 k-mesh, further k-points of its own for the field's response): 72 s on 16 vCPUs (Intel Xeon).", "Together these used 31 vCPU-minutes."]}}